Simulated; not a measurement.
{"formula": "Sc2AsSe", "space_group": "P6_3/mmc", "property": "orbital make-up of the electronic states", "method": {"name": "r²SCAN, with Löwdin's projections of the states", "program": "our DFT code", "known_error": "In our tests on 61 crystals, our DFT code and VASP agreed within 0.05 eV on a centre and 1 point on a share nine times in ten, but another choice of orbitals often changes a share by 10 to 60% of itself, and typically moves a centre by 0.1 eV, or by 0.3 for an early metal's d and 0.7 for a metal's p."}, "notes": ["Our DFT code projects the states on free atoms' orbitals, made orthogonal by Löwdin's method, and our own script averages over energy, so counts and shares are approximate.", "A shell's centre is the mean energy of the middle 80% of its filled states, over all its element's atoms, and its marks are the means around their 10% and 90% points. Its count includes its share of the bonds, so a formally empty shell has one too.", "Energies are from the Fermi level, and states are counted down to −17 eV. A shell may have gaps between its marks, so its centre is a mean and needn't be a level. Weight in a distant band can pull a mark far out, and the centre too.", "Densities of states are of both spins, and are converged to about 5%, except beside narrow peaks and in dips. Those at the Fermi level are averaged over about 0.1 eV, so beside a steep edge they take in its tail.", "The rest of the states lies in shells that aren't named, such as most elements' outer s, or in no orbital, as between the atoms. Most metals' empty p shells aren't projected on, so their neighbours' counts and shares take in part of that weight.", "The d shell of Sc is wide enough to take in part of the neighbours' states, so its weight in the filled states and at the Fermi level can be too high.", "These states are calculated without spin–orbit coupling, which would split Se 4p."], "structure": {"cell": {"a": 3.843, "c": 12.899}, "sites": [["Sc", "4f", "1/3", "2/3", 0.6156], ["As", "2a", 0, 0, 0], ["Se", "2c", "1/3", "2/3", 0.25]], "relaxed_in": "r²SCAN", "starting_structure": "a calculated one from the Alexandria database"}, "values": {"filled_shells": {"Sc 3d": {"electrons_per_atom": 1.9, "centre_eV": -3.05, "lower_mark_eV": null, "upper_mark_eV": -0.2}, "As 4s": {"electrons_per_atom": 1.6, "centre_eV": -11.58, "lower_mark_eV": -12.0, "upper_mark_eV": -10.8}, "As 4p": {"electrons_per_atom": 4.1, "centre_eV": -3.43, "lower_mark_eV": -5.2, "upper_mark_eV": -2.4}, "Se 4p": {"electrons_per_atom": 4.8, "centre_eV": -4.52, "lower_mark_eV": -5.8, "upper_mark_eV": -3.2}}, "states_at_the_fermi_level_per_eV_per_atom": 0.53, "mean_states_per_eV_per_atom_in_ranges_from_the_fermi_level": {"−1.5 to 0 eV": 0.17, "−0.3 to 0 eV": 0.43, "0 to 0.3 eV": 0.51, "0 to 1.5 eV": 0.73}, "shares_at_the_fermi_level_percent": {"Sc 3d": 90, "As 4p": 2, "Se 4p": 2, "the rest": 5}, "states_at_the_fermi_level_per_eV_per_atom_of_its_element": {"Sc 3d": 0.96, "As 4s": 0.002, "As 4p": 0.049, "Se 4p": 0.048}}, "ground_state": {"method": "r²SCAN", "program": "our DFT code", "energy_above_hull_meV_per_atom": 0, "magnetic_order": "none"}, "notes_on_the_results": {"notes": ["Part of Sc 3d lies far down, among the s bands, which pull its lower mark down to −8.1 eV, so that isn't given as a value.", "Within 1.5 eV of the Fermi level the density of states, per eV and atom and averaged over about 0.1 eV, is highest (1.40) at +1.45 eV. Within 1.5 eV of the Fermi level it is lowest (0.005) at −1.15 eV."]}, "run_times": {"this_property": ["Our DFT code, r²SCAN single point with density of states (8 atoms, 363 k-points, 2,000-point k-mesh for the density of states): 29 s on 4 vCPUs (AMD EPYC)."]}}